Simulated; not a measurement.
{"material": "amorphous Si₉₃Ba₇ oxynitride with 40% N", "nominal_atomic_percent": {"Ba": 2.68, "N": 24.66, "O": 37.0, "Si": 35.65}, "how_its_cells_were_made": "The learned potential PET-MAD-S 1.6 cooled 6 melts of about 100 atoms (starting temperature 3900 to 4200 K) at 85 to 93 K/ps, with its pressure corrected to DFT's, to 45% of their starting temperature, and then to 300 K in a few ps. VASP, in r²SCAN+rVV10 without spin, then relaxed each glass's atoms and volume at 0 K. Springs kept the hot anions from pairing. So fast a quench leaves more disorder than a real glass has, and the composition may really crystallise or unmix.", "cell": "Number 2 of 6. One cell's values scatter about the glass's.", "atoms_in_the_cell": {"Ba": 2, "N": 24, "O": 36, "Si": 35}, "structure": {"method": "A learned potential's quench, last relaxed in r²SCAN+rVV10 by our DFT code.", "cubic_cell_side_angstrom": 10.777, "positions_angstrom": {"Ba": [[1.7, 8.51, 1.9], [5.9, 5.27, 8.26]], "N": [[0.19, 6.32, 9.21], [4.21, 7.6, 0.83], [9.54, 7.78, 0.52], [7.8, 9.68, 9.95], [5.04, 9.92, 4.46], [0.37, 1.73, 4.51], [1.69, 4.51, 0.11], [10.47, 3.07, 1.94], [9.64, 8.31, 5.82], [8.04, 5.89, 4.87], [3.79, 4.93, 2.02], [2.94, 5.43, 4.67], [5.34, 6.29, 3.22], [9.33, 10.57, 7.73], [2.09, 5.11, 7.58], [7.41, 8.1, 3.98], [5.35, 1.42, 6.01], [1.07, 9.55, 4.54], [3.44, 2.31, 0.64], [5.2, 8.16, 8.8], [5.65, 2.94, 9.67], [7.72, 6.2, 2.03], [7.77, 3.53, 0.82], [9.84, 5.44, 0.91]], "O": [[6.55, 10.23, 2.43], [3.05, 2.91, 8.81], [1.03, 5.6, 2.48], [6.77, 1.06, 0.59], [3.97, 9.85, 6.89], [9.41, 3.45, 6.01], [6.57, 10.56, 8.12], [7.55, 10.0, 5.73], [2.11, 0.16, 0.48], [4.14, 3.75, 6.62], [1.39, 0.36, 8.71], [3.84, 10.05, 1.9], [1.22, 7.09, 5.74], [3.1, 6.46, 9.5], [1.37, 2.77, 6.7], [5.86, 5.5, 0.4], [10.52, 9.7, 9.93], [2.05, 3.38, 2.82], [6.81, 3.78, 5.99], [8.35, 1.47, 2.59], [8.1, 5.85, 9.96], [0.78, 9.13, 7.34], [1.76, 0.87, 2.73], [0.5, 4.37, 4.72], [9.04, 10.26, 1.35], [4.42, 1.31, 2.77], [8.14, 1.77, 9.38], [5.8, 8.08, 6.13], [3.61, 7.13, 6.83], [5.03, 3.68, 4.22], [7.78, 8.26, 7.77], [3.98, 0.61, 9.48], [2.78, 9.02, 9.7], [8.31, 3.71, 3.6], [9.89, 7.29, 3.3], [2.86, 0.75, 5.22]], "Si": [[5.33, 2.98, 5.68], [3.2, 0.84, 1.62], [8.18, 4.19, 5.15], [4.82, 6.23, 1.49], [7.0, 2.39, 10.47], [4.16, 2.21, 9.8], [8.7, 2.99, 2.2], [9.71, 6.37, 10.23], [9.2, 9.33, 0.03], [2.91, 3.8, 1.14], [0.77, 2.23, 2.94], [0.4, 4.57, 1.25], [8.87, 7.42, 4.63], [6.71, 9.03, 8.79], [0.12, 10.16, 8.4], [2.57, 10.63, 9.73], [9.3, 6.78, 1.87], [5.04, 10.58, 2.92], [0.57, 8.59, 5.81], [8.0, 0.28, 8.79], [1.49, 0.35, 4.5], [7.46, 5.22, 0.64], [3.88, 7.83, 10.01], [4.34, 0.19, 5.71], [0.17, 3.04, 5.62], [6.96, 6.51, 3.53], [8.6, 9.31, 6.75], [2.68, 3.53, 7.38], [7.68, 0.32, 1.7], [1.68, 5.63, 9.27], [6.44, 9.07, 4.98], [2.44, 6.17, 6.26], [1.67, 4.84, 3.74], [4.33, 5.01, 3.67], [4.57, 8.38, 7.14]]}}, "density": {"method": "The volume that VASP's r²SCAN+rVV10 gave after the learned potential's quench.", "known_error": "It was 4% from the measured density (root mean square) in 45 oxide glasses and dense films.", "g_per_cm3": 2.88}, "thermal_conductivity": {"method": "Calculated by the harmonic theory of Allen and Feldman, in r²SCAN+rVV10 without spin, by our plane-wave PAW DFT code. That relaxed the cell's atoms again at its volume, to 0.003 eV/Å, and found its force constants by perturbation theory, at 500 eV and Γ. They were interpolated to 4×4×4 wavevectors, with the long-ranged forces of the Born charges. A mode's diffusivity sums its couplings to the others by the heat flux, and we gave that sum's delta function a Gaussian's standard deviation of 1.7 meV, which is four spacings of the lower half of the modes. The modes have Bose–Einstein statistics, and the structure is frozen at every temperature. Anharmonicity, the long free paths of sound waves, any electrons' heat and a film's interfaces are left out.", "known_error": "It usually reads low, and it failed its check on films. For about 55 bulk oxide glasses at room temperature, it gave a median 0.8 of the measured value, and 0.65 to 1.1 for eight in ten. About a quarter of those were measured as diffusivities, which we multiplied by our own heat capacities. For 19 oxide and nitride films the median was 0.8 too, but that range was 0.5 to 1.6, and it predicted the changes between one laboratory's films no better than assuming none. In–Zn and In–Ga–Zn oxides read 0.45 to 0.75, and no oxide of Hf or Zr could be checked. Other temperatures are nearly unchecked, and the cold values can be much lower still, as Si₃N₄'s was at 100 K.", "at_300_k_w_per_m_k": 1.0, "along_x_y_and_z_at_300_k_w_per_m_k": [1.09, 0.968, 0.94], "by_temperature_w_per_m_k": {"100 K": 0.414, "150 K": 0.629, "200 K": 0.789, "250 K": 0.909, "300 K": 1.0, "400 K": 1.13, "500 K": 1.2, "600 K": 1.26}}, "dielectric_response": {"method": "Perturbation theory in r²SCAN+rVV10 by our DFT code, on a shifted 2×2×2 mesh, with the ions' part from the harmonic modes at Γ. One soft mode can dominate that part in a cell.", "known_error": "These weren't themselves checked against measurements. In 356 oxide cells both constants were a median 2% above those of a method in VASP, whose static constant erred by about 25% against measured oxides. That one was 1.6 to 1.8 times too high for five of nine films with much La or Zr, and only 0.4 to 0.6 of the four highest measured constants, those of Nb₂O₅, SrTa₂O₆, LaLuO₃ and a bismuth borate.", "electronic_dielectric_constant": 2.95, "static_dielectric_constant": 6.6, "mean_born_charges_e": {"Ba": 2.7, "N": -2.14, "O": -1.81, "Si": 3.18}}, "run_times": ["r²SCAN+rVV10 relaxation, perturbation theory with a field and Allen–Feldman sums in our DFT code (97 atoms): 386 s on 16 vCPUs (AMD EPYC)."]}